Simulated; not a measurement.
{"formula": "ZnBeS2", "space_group": "Cm", "property": "spontaneous polarisation and its reversal", "method": {"name": "r²SCAN, by the Berry phase along a path from a relaxed non-polar structure, at 0 K", "program": "The DFT code, with our own scripts for that structure, the path, the branch and the barrier", "known_error": "The error of these figures isn't known, since our tests against measurement counted no such run."}, "notes": ["Of five far references that were found, DFT was given only the two that a learned potential, PET-OMat, chose after relaxing each itself. No value here is the potential's.", "References were sought only in the crystal's primitive cell. An antipolar order that needs a larger cell wasn't tried, and could lie far lower, even below the crystal.", "The search can miss a real ferroelectric, as in our tests it did NaNO₂, which reverses by turning its groups.", "The remaining notes are on the crystal's structure and ground state.", "The gap in r²SCAN is typically 20 to 30% too narrow, by our tests."], "caution": "Some of these results are doubtful; see the notes after them.", "structure": {"cell": {"a": 11.983, "b": 3.611, "c": 6.317, "beta": 99.55}, "sites": [["Zn", "2a", 0, 0, 0], ["Zn", "2a", 0.2434, 0, 0.7345], ["Be", "2a", 0.4926, 0, 0.4851], ["Be", "2a", 0.7488, 0, 0.2483], ["S", "2a", 0.1962, 0, 0.0763], ["S", "2a", 0.4392, 0, 0.7849], ["S", "2a", 0.6717, 0, 0.5272], ["S", "2a", 0.9284, 0, 0.3209]], "relaxed_in": "r²SCAN", "starting_structure": "a calculated one from the Alexandria database"}, "values": {"spontaneous_polarisation_μC_per_cm2": null, "switching_barrier_upper_bound_meV_per_atom": null, "polar_well_depth_upper_bound_meV_per_atom": null, "ideal_switching_field_upper_bound_MV_per_cm": null}, "ground_state": {"method": "r²SCAN", "program": "dft", "energy_above_hull_meV_per_atom": 23, "magnetic_order": "none"}, "notes_on_the_results": {"notes": ["This run failed a check, so its figures are only in these notes, as calculated, and aren't given as values. The route that was found is so long and so high that it says little of the crystal's own polarisation.", "The polarisation came out as 124 μC/cm², along [0.33 0 1]. The polarisation is the change from the reference, a non-polar structure halfway to the reversed crystal, on the one branch that the Berry phase follows over 10 points of a path from there to the crystal, which are interpolated and not relaxed. It is the charge that this route carries, and one that moves other atoms, or turns whole molecules, can give another size or the opposite sign.", "Relaxed with its symmetry held, the reference has space group C2/m, and came out 148 meV per atom above the crystal.", "With its own axes and origin, it has a = 14.177 Å, b = 3.688 Å, c = 6.392 Å and beta = 115.33°, with Zn at 4i (0.1685, 0, 0.0023), Be at 4i (0.3142, 0, 0.4765), S at 4i (0.1433, 0, 0.3334) and S at 4i (0.3713, 0, 0.225).", "From the reference to the crystal, the crystal's sites move along the polarisation by Zn1 +1.37, Zn2 +1.24, Be1 +1.42, Be2 +1.18, S1 −0.31, S2 +0.51, S3 −0.77 and S4 +0.57 Å, measured from the mean of the S atoms. The largest shift in any direction is 1.60 Å, of Be.", "Barrier to reversal: at most 473 meV per atom, at 42% of the way from the crystal to the reference. The points between the two are interpolated and not relaxed, so the hump may be far smaller or absent on a better path, and another route could be easier. Without the hump, the barrier would be the reference's own height.", "Ideal switching field: at most 121 MV/cm, from the path's steepest slope of the energy against the polarisation, with the whole crystal turning over at once. Real crystals switch at far lower fields, by moving the walls between domains, if they don't break down first.", "The path has a gap at every point that was calculated, and the reference's is 3.69 eV.", "Another reference, in space group Cmmm, lies 52.4 meV per atom above the crystal, so the polar well is at most that deep. Its unrelaxed path's barrier is 531 meV per atom. By that route the polarisation would be 85.2 μC/cm² along [1 0 −0.96], since other atoms end in other places, and so more or less charge is carried across the crystal.", "The search found only far references, which take a large shear, or a shift of over 1.2 Å for some atom or 0.56 Å as a root mean square. A real crystal may well not switch by so long a route.", "A path with a barrier of over 300 meV per atom doesn't show that a field could reverse the crystal."]}, "run_times": {"this_property": ["The learned potential PET-OMat, screening of polarisation-switching paths (8 atoms, 5 paths): 19 s on 4 vCPUs (Intel Xeon).", "r²SCAN relaxation, 3 runs (8 atoms): from 7 s (80 k-points, 12 steps) to 9 s (250 k-points, 2 steps) on 16 vCPUs (AMD EPYC), summing to 23 s.", "r²SCAN relaxation, 3 runs (8 atoms): from 7 s (60 k-points, 2 steps) to 28 s (80 k-points, 17 steps) on 4 vCPUs (AMD EPYC), summing to 43 s.", "r²SCAN single point with band energies (8 atoms, 64 k-points, bands at 224 k-points): 6 s on 16 vCPUs (AMD EPYC).", "r²SCAN single point with band energies, 4 runs (8 atoms): from 8 s (60 k-points, bands at 112 k-points) to 10 s (60 k-points, bands at 26 k-points) on 4 vCPUs, summing to 37 s.", "r²SCAN single point with Berry-phase polarisation, 20 runs (8 atoms, 196 k-points): 7 to 24 s each on 4 vCPUs, summing to 4.2 min.", "Together these used 31 vCPU-minutes."]}}